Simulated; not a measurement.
{"formula": "Ca3HfZr2N6", "space_group": "C2/m", "property": "point defect", "of": {"defect": "interstitial H"}, "method": {"name": "r²SCAN supercell at one k-point, searched from several starting structures in PBEsol, corrected for its size, and set against HSE06's band edges", "program": "VASP 6.6.1, with our DFT code for the band edges and the permittivity, and pydefect 0.10.1 for the correction", "known_error": "Hydrogen's levels were 0.07 eV from measured ones on average in eight semiconductors; formation energies were 0.5 eV off for Schottky and Frenkel pairs, nearly all in halides, and a like calculation of neutral oxygen vacancies was 0.8 eV off."}, "notes": ["Charges from +1 to −1 were calculated, in a supercell of 72 atoms whose images lie 9.9 Å apart. There, at one mean-value k-point, away from Γ, VASP relaxed eleven defect structures with PBEsol, and then, with r²SCAN, the best at each charge that the defect held. A relaxation stops, often at its first step in the second functional, once it is predicted to gain under 4 meV more in the first or 8 meV in the second, and that gain is counted. One that runs out of steps may have up to 50 meV left. The size correction (after Kumagai and Oba) uses a static permittivity of 29 to 93 by axis.", "H₂ is taken as no richer than at 1000 K and 1 bar, and all else is at 0 K.", "Only its likeliest places were calculated, so a lower one may have been missed. Only the nearest neighbours are listed, so longer bonds may be left out."], "values": {"host_band_gap_eV": 1.41, "stable_charges": [1, 0], "transition_levels": [{"charges": "+1/0", "above_valence_band_eV": 1.41, "below_conduction_band_eV": 0.0, "kind": "shallow donor"}], "formation_energy_with_fermi_level_at_valence_band_top_eV": {"+1": 0.01, "0": 1.42, "-1": 3.31}, "formation_energy_with_fermi_level_in_mid_gap_eV": 0.72, "growth_for_these_energies": {"favours_the_defect": "most", "chemical_potentials_from_elements_at_0_K_eV": {"H": -0.71}, "in_equilibrium_with": ["H₂ gas at 1000 K and 1 bar"]}}, "structure": {"cell": {"a": 14.691, "b": 3.3, "c": 6.767, "beta": 105.31}, "sites": [["Ca", "2a", 0, 0, 0], ["Ca", "4i", 0.3335, 0, 0.6664], ["Hf", "2c", 0, 0, 0.5], ["Zr", "4i", 0.3337, 0, 0.1672], ["N", "4i", 0.1578, 0, 0.6016], ["N", "4i", 0.1744, 0, 0.0638], ["N", "4i", 0.4927, 0, 0.2718]], "relaxed_in": "r²SCAN", "starting_structure": "a calculated one from the Alexandria database"}, "ground_state": {"method": "r²SCAN", "program": "our DFT code", "energy_above_hull_meV_per_atom": 1, "magnetic_order": "none"}, "notes_on_the_results": {"notes": ["Aligned by the mean electrostatic potential, HSE06's valence-band top lies 0.45 eV below r²SCAN's, and its conduction-band bottom 0.12 eV above r²SCAN's, whose gap is 0.85 eV with the supercell's settings. These values leave out spin–orbit coupling, which narrows the ground state's gap by 0.02 eV. Unless it is said below, a deep level stays put while those edges move, so its depth changes by that edge's shift.", "The level (+1/0) is shallow: no deeper state of its electron was found by a search that began in PBEsol, and a hydrogen-like model with a calculated band mass of 0.31 free-electron masses binds it by under 0.01 eV. No negative state was found to be stable in the gap (though the crossing (+1/−1) lies only 0.24 eV inside the conduction band).", "At a charge of +1, it has 1 N at 1.01 Å.", "At a charge of −1 it or the atoms near it can rearrange, but the best such structure that was found misses being stable by 0.48 eV where it comes nearest: it has 1 Zr at 1.94 Å, 3 Ca at 2.04 Å and 3 N at 2.24 Å.", "The remaining notes are on the crystal's structure and ground state.", "At its size, the gap in r²SCAN is typically 20 to 40% too narrow, by our tests, and can be under half the real one."]}, "run_times": {"this_property": ["Our DFT code, r²SCAN single point (12 atoms, 64 k-points): 11 s on 4 vCPUs (AMD EPYC).", "Our DFT code, HSE06 single point with band energies (12 atoms, 96 k-points, bands at 2 k-points): 52 min on 16 vCPUs (AMD EPYC).", "Our DFT code, r²SCAN single point with band energies (12 atoms, 135 k-points, bands at 4 k-points): 20 s on 4 vCPUs (Intel Xeon).", "Our DFT code, r²SCAN DFPT Γ-point phonons, permittivity and Born charges with their ground state (12 atoms, 160 k-points, further k-points of its own for the field's response): 89 s on 16 vCPUs (AMD EPYC).", "pydefect, finite-size charge corrections, 11 runs: 2 s each on 4 vCPUs, summing to 22 s.", "Its runs, timed or not, include those on the perfect crystal, and any on an element, but not those behind its hull of competing phases."]}}